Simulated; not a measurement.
{"formula": "Ni4InSn6", "space_group": "I-42m", "property": "Mössbauer parameters", "of": {"nucleus": "119Sn"}, "method": {"name": "r²SCAN", "program": "dft", "known_error": "In our tests its isomer shifts missed 27 measured ones by 0.12 mm/s on average, and its splittings were typically a quarter off, and too large for tin(II)."}, "notes": ["The parameters are for atoms at rest. Velocities are for the γ ray of 23.87 keV. The splitting has the sign of eQVzz, for the excited level's tabulated quadrupole moment Q of −132 mb (Stone, IAEA, INDC(NDS)-0833, 2021). A site's number counts its element's sites in the structure's order.", "The isomer shift is against CaSnO₃ or SnO₂, from the density at the nucleus by a straight line that is fitted to the measured shifts of 27 sites. How well it ranks similar crystals hasn't been tested.", "Spin–orbit coupling is left out, which can move the gradients at and beside In and Sn. In our tests it moved some heavy elements' by next to nothing, and Bi's in Bi₂Se₃ by over half.", "Where the asymmetry is near 1, the signs and Vzz's axis say little.", "The remaining notes are on the crystal's structure and ground state.", "r²SCAN puts grey tin, the reference for Sn, about 0.1 eV per atom too far below white tin, the metal (against the real difference in Mehl et al., arXiv:2010.07168). So a metal's formation energy can be about 0.1 eV too high for each Sn atom, as our fit to measured intermetallics also finds, with a wide scatter. That changes its energy above the hull only where elemental Sn is a competing phase."], "values": {"sites": {"Sn1": {"isomer_shift_mm_per_s": 2.11, "quadrupole_splitting_mm_per_s": 1.63, "Vzz_1e21_V_per_m2": 17.1, "asymmetry": 0.98}, "Sn2": {"isomer_shift_mm_per_s": 2.16, "quadrupole_splitting_mm_per_s": 1.66, "Vzz_1e21_V_per_m2": -20.0, "asymmetry": 0.07, "Vzz_axis": "towards a neighbouring Ni"}}, "mean_isomer_shift_mm_per_s": 2.14}, "structure": {"cell": {"a": 6.769, "c": 9.365}, "sites": [["Ni", "8i", 0.1728, 0.1728, 0.4268], ["In", "2a", 0, 0, 0], ["Sn", "4c", 0, 0.5, 0], ["Sn", "8i", 0.1657, 0.1657, 0.7143]], "relaxed_in": "r²SCAN", "starting_structure": "a calculated one from the Alexandria database"}, "ground_state": {"method": "r²SCAN", "program": "dft", "energy_above_hull_meV_per_atom": 135, "magnetic_order": "none"}, "notes_on_the_results": {"notes": ["At Sn1 the asymmetry is so near 1 that the quadrupole splitting and Vzz have no sign.", "By Löwdin's projections, Sn1's valence shell holds 1.51 s and 2.65 p electrons, of which the p orbital along the axis of Vzz holds 1.01 electrons, and the two across it 0.82 each on average; Sn2's valence shell holds 1.53 s and 2.65 p electrons, of which the p orbital along the axis of Vzz holds 1.04 electrons, and the two across it 0.80 each on average. These counts move charge from anions to cations, so they compare only between sites with like neighbours, and to about 0.03 electron. In our tests such counts followed large changes of a gradient, but not always those of about 10%. In a few test crystals an s electron was worth about +3.6 mm/s of shift, and a p electron −0.4."]}, "run_times": {"this_property": ["r²SCAN single point with electric field gradients (11 atoms, 10×10×10 k-mesh): 35 s on 16 vCPUs (Intel Xeon).", "r²SCAN single point with electric field gradients (11 atoms, 432 k-points): 54 s on 4 vCPUs (Intel Xeon).", "r²SCAN single point (11 atoms, 432 k-points): 78 s on 4 vCPUs (Intel Xeon).", "Together these used 18 vCPU-minutes."]}}